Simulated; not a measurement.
{"what": "The least recoil energy that knocks O off a surface, as in sputtering and in the ion step of plasma atomic layer etching", "surface": "TiN(111), with a full layer of O in the places of the next N", "kick": "It's given to the O atom, 50° from the outward normal, towards one azimuth that was drawn at random from those with no atom straight ahead.", "series": "Other records change the material, its ending, the modifier, its coverage, the kicked atoms or the angle.", "method": "Born–Oppenheimer molecular dynamics in plane-wave PAW DFT, with r²SCAN in VASP, a cutoff of 400 eV and no dipole correction. It has a shifted 2×2 mesh, Gaussian smearing of 0.2 eV, whose free energy it follows, and the PAW files N, O and Ti_pv.", "search": "The kicked atoms are given one common velocity, and the rest start still, at 0 K. Velocity Verlet moves them on VASP's forces, with no thermostat and a time step that keeps each move under about 0.1 Å. As bonds stretch, the electrons are solved again from spin-polarised starts, and a lower state is taken. A trial near the threshold then goes back to about where that state became the lower. The energy that it still gains is added to the outward motion of the kicked atoms and their ligands. A trial ends once the leading atom has turned back, or has come clear, with whatever it carries, by 2.5 Å more than the covalent radii's sum and at least 4 Å, or by 0.8 Å less once it's over the whole slab and pulled by under 0.2 eV/Å. One that does neither in 1.6 ps or 700 steps, or that nears the slab's next image, counts as not leaving. One that is clear counts as leaving if it has energy to spare. That is its kinetic energy along the normal, less the binding that remains and the numerical drift of the total energy, of which a hot molecule, or one with atoms that weren't kicked, is charged only its rise's share. The binding comes from the slab and the fragment calculated apart, each neutral and as it stands. Kicks are tried until one that takes it off and one that doesn't lie within 6%. That assumes that a stronger kick never does less, which can fail where the atom runs into others or can take them with it.", "limits": "This is one site and one direction, and counts only the first flight. What leaves is taken to be neutral, and the electrons stay in their lowest state that was found. Their total spin is free to change, which a real flight may be too quick for, and would then cost more. There are no vibrations, which would spread the threshold, and no spin–orbit coupling, which would lower it for a heavy open-shell atom. It isn't the ion energy at which sputtering begins, since an ion passes on only part of its energy, and that has to be turned outwards.", "check_against_measurements": "Three thresholds in r²SCAN were checked against electron-beam damage. A threshold's largest part is the energy to free an atom, which was checked by 24 elements' cohesive energies, without zero-point or spin–orbit terms. In r²SCAN those are a mean of 0.36 eV (6%) off, and the differences between elements 0.51 eV (25%), of which 94% have the right sign. The three thresholds meet the marks that were set beforehand, and those differences miss theirs, of 20%. Neither check has a surface of this sort, so it's unchecked.", "slab": "Ti₄₈N₃₆O₂₄, over 93 Å². The slab was cut from the bulk crystal, with 7 atomic layers, of which 4 are Ti. The lowest 3 are held at the bulk's places. A held layer of O covers its back. The full, ordered layer is an idealised ending. Its lattice is r²SCAN+rVV10's, from our DFT code. Its free atoms were relaxed in r²SCAN in VASP, to a largest force of 0.03 eV/Å.", "threshold_in_r²SCAN": {"no_threshold": "The search was stopped unfinished, for want of computing time. A kick of 12.73 eV took the O off, as O. The threshold may be much lower."}, "the_kicked_atoms": {"about": "In r²SCAN, before the kick. Bonds are judged by distance, up to 1.25 times the covalent radii's sum, but none is counted between a compound's cations, and only one for an H on a non-metal. Bader's charges scatter by about 0.1 e between like atoms.", "kicked_mass_Da": 16.0, "depth_of_the_O_under_the_highest_atom_Å": 0.0, "bonds_to_the_rest_Å": {"O–Ti": [1.95, 1.95, 1.97]}, "Bader_charges_e": {"the_kicked_O": -1.14, "mean_of_the_atoms_that_hold_it": {"Ti": 2.02}}}, "frozen_removal_energy": {"about": "The energy to take the kicked atoms far away with every atom frozen, theirs and the slab's, as single points on the r²SCAN structure. The slab and the free atoms are each neutral, and each the lowest that a few starting spins led to. The other methods start from r²SCAN's electronic states, and only rVV10 has long-range dispersion. Nothing relaxes, so it's more than a desorption energy.", "eV": {"r²SCAN": 8.16, "r²SCAN+rVV10": 8.28, "PBEsol": 8.52, "RPBE": 7.48}, "the_methods": "agree that it costs energy", "spread_eV": 1.04, "spread_%_of_r²SCAN's": 12.7, "moments_in_r²SCAN_μB": {"free O": 2, "the slab that is left": 0.02}}, "trials_in_r²SCAN": [{"kick_eV": 12.73, "outcome": "O leaves", "after_fs": 97, "steps_calculated": 74, "highest_rise_Å": 3.09, "kinetic_energy_along_the_normal_eV": 0.32, "binding_that_remains_eV": 0.03, "spare_eV": 0.1, "gained_by_changes_of_spin_state_eV": 0.01, "drift_of_the_total_energy_%_of_the_kick": 1.5}, {"kick_eV": 14.28, "outcome": "O leaves", "after_fs": 63, "steps_calculated": 66, "highest_rise_Å": 2.97, "kinetic_energy_along_the_normal_eV": 0.98, "binding_that_remains_eV": 0.04, "spare_eV": 0.84, "gained_by_changes_of_spin_state_eV": 0.07, "drift_of_the_total_energy_%_of_the_kick": 0.7}, {"kick_eV": 18.25, "outcome": "O leaves", "after_fs": 44, "steps_calculated": 57, "highest_rise_Å": 2.97, "kinetic_energy_along_the_normal_eV": 2.78, "binding_that_remains_eV": 0.07, "spare_eV": 2.63, "gained_by_changes_of_spin_state_eV": 0.02, "drift_of_the_total_energy_%_of_the_kick": 0.4}], "the_slowest_flight_that_left": {"about": "In r²SCAN, after the kick of 12.73 eV. The rise, the kinetic energy and the pull are along the normal, for the centre of mass of the kicked atoms with any ligands that hung on them, less any that have broken away. Their moment is that within the PAW spheres, which hold only part of it.", "columns": ["fs", "rise_Å", "kinetic_energy_eV", "the_cell's_potential_energy_eV", "pull_back_eV_per_Å", "moment_μB"], "rows": [[6.73, 0.51, 4.15, 2.15, 3.42, 0.0], [15.52, 1.04, 2.1, 5.51, 2.88, 0.67], [26.49, 1.51, 1.06, 7.56, 1.91, 0.95], [44.81, 2.02, 0.42, 9.18, 0.42, 1.29], [68.03, 2.51, 0.35, 9.59, 0.06, 1.52], [93.37, 3.03, 0.33, 9.7, 0.07, 1.55]], "hardest_pull_eV_per_Å": 4.26, "at_a_rise_of_Å": 0.89, "as_O_comes_clear": {"angle_from_the_normal_deg": 68, "kinetic_energy_of_its_sideways_motion_eV": 2.03, "kinetic_energy_of_the_slab_eV": 0.97, "largest_move_of_an_atom_of_the_slab_Å": 0.48}}, "tests_of_the_method": {"The frozen removal energy in r²SCAN on a shifted 3×3 mesh": {"eV": 8.16, "difference_eV": 0.0, "difference_%": 0.0}}, "structure": {"about": "In Å, with atoms counted from 0.", "cell": [[10.347, 0.0, 0.0], [-5.174, 8.961, 0.0], [0.0, 0.0, 23.2]], "symbols": ["Ti", "Ti", "Ti", "Ti", "Ti", "Ti", "Ti", "Ti", "Ti", "Ti", "Ti", "Ti", "N", "N", "N", "N", "N", "N", "N", "N", "N", "N", "N", "N", "Ti", "Ti", "Ti", "Ti", "Ti", "Ti", "Ti", "Ti", "Ti", "Ti", "Ti", "Ti", "N", "N", "N", "N", "N", "N", "N", "N", "N", "N", "N", "N", "Ti", "Ti", "Ti", "Ti", "Ti", "Ti", "Ti", "Ti", "Ti", "Ti", "Ti", "Ti", "N", "N", "N", "N", "N", "N", "N", "N", "N", "N", "N", "N", "Ti", "Ti", "Ti", "Ti", "Ti", "Ti", "Ti", "Ti", "Ti", "Ti", "Ti", "Ti", "O", "O", "O", "O", "O", "O", "O", "O", "O", "O", "O", "O", "O", "O", "O", "O", "O", "O", "O", "O", "O", "O", "O", "O"], "positions": [[-1.725, 2.987, 2.95], [-1.725, 5.974, 2.95], [-4.312, 7.468, 2.95], [0.862, 1.494, 2.95], [0.862, 4.481, 2.95], [3.449, 0.0, 2.95], [3.449, 2.987, 2.95], [3.449, 5.974, 2.95], [0.862, 7.468, 2.95], [6.036, 1.494, 2.95], [6.036, 4.481, 2.95], [8.623, 0.0, 2.95], [0.0, 2.987, 4.17], [0.0, 5.974, 4.17], [-2.587, 7.468, 4.17], [2.587, 1.494, 4.17], [2.587, 4.481, 4.17], [5.174, 0.0, 4.17], [5.174, 2.987, 4.17], [5.174, 5.974, 4.17], [2.587, 7.468, 4.17], [7.761, 1.494, 4.17], [-2.587, 4.481, 4.17], [0.0, 0.0, 4.17], [-0.862, 1.494, 5.389], [-0.862, 4.481, 5.389], [-3.449, 5.974, 5.389], [1.725, 0.0, 5.389], [1.725, 2.987, 5.389], [-0.862, 7.468, 5.389], [4.312, 1.494, 5.389], [4.312, 4.481, 5.389], [1.725, 5.974, 5.389], [6.898, 0.0, 5.389], [6.898, 2.987, 5.389], [4.312, 7.468, 5.389], [0.863, 1.494, 6.621], [0.863, 4.481, 6.621], [-1.724, 5.975, 6.621], [3.449, 0.0, 6.621], [3.449, 2.987, 6.621], [0.863, 7.468, 6.621], [6.036, 1.494, 6.621], [6.036, 4.481, 6.621], [3.45, 5.974, 6.621], [8.623, 0.0, 6.621], [-1.724, 2.988, 6.621], [-4.311, 7.468, 6.621], [0.0, 0.0, 7.839], [0.0, 2.987, 7.839], [-2.587, 4.48, 7.839], [-2.587, 7.467, 7.839], [2.586, 1.493, 7.839], [0.0, 5.974, 7.839], [5.173, 0.0, 7.839], [5.174, 2.987, 7.839], [2.587, 4.48, 7.839], [2.587, 7.467, 7.839], [7.76, 1.493, 7.839], [5.174, 5.974, 7.839], [1.725, 0.0, 9.087], [1.725, 2.987, 9.087], [-0.862, 4.481, 9.087], [-0.862, 7.468, 9.087], [4.312, 1.493, 9.087], [1.725, 5.974, 9.087], [6.898, 0.0, 9.087], [6.898, 2.987, 9.087], [4.312, 4.481, 9.087], [4.311, 7.468, 9.087], [-0.862, 1.494, 9.087], [-3.449, 5.974, 9.087], [6.042, 7.477, 10.335], [0.868, 1.503, 10.335], [8.629, 2.997, 10.336], [-1.719, 5.984, 10.335], [-1.719, 8.971, 10.335], [0.868, 4.49, 10.335], [0.868, 7.478, 10.336], [6.042, 1.504, 10.336], [3.455, 2.997, 10.335], [3.455, 5.984, 10.336], [3.455, 8.971, 10.336], [6.042, 4.491, 10.335], [-2.589, 7.464, 11.268], [2.585, 1.49, 11.268], [-0.002, 2.983, 11.268], [-0.002, 5.971, 11.268], [5.172, -0.004, 11.268], [2.585, 4.477, 11.268], [2.585, 7.464, 11.268], [7.758, 1.49, 11.268], [5.172, 2.983, 11.268], [5.171, 5.97, 11.268], [-0.003, -0.004, 11.268], [-2.589, 4.477, 11.268], [6.898, 2.987, 2.0], [6.898, 0.0, 2.0], [4.312, 7.468, 2.0], [4.312, 4.481, 2.0], [4.312, 1.494, 2.0], [1.725, 5.974, 2.0], [1.725, 2.987, 2.0], [1.725, 0.0, 2.0], [-0.862, 7.468, 2.0], [-0.862, 4.481, 2.0], [-0.862, 1.494, 2.0], [-3.449, 5.974, 2.0]], "held_atoms": [0, 1, 2, 3, 4, 5, 6, 7, 8, 9, 10, 11, 12, 13, 14, 15, 16, 17, 18, 19, 20, 21, 22, 23, 24, 25, 26, 27, 28, 29, 30, 31, 32, 33, 34, 35, 96, 97, 98, 99, 100, 101, 102, 103, 104, 105, 106, 107], "kicked_atoms": [84], "direction_of_the_kick": [0.176, 0.746, 0.643], "moves_of_over_0.2_Å_by_the_end_of_the_trial_at_12.73_eV": {"Ti 76": [0.01, 0.18, 0.45], "O 84": [2.1, 5.27, 3.09], "O 85": [-0.13, 0.1, 0.4], "O 88": [0.08, -0.05, 0.25]}}, "run_times": ["r²SCAN relaxation in VASP (108 atoms): 2,317 s on 32 vCPUs (AMD EPYC).", "single point in VASP (r²SCAN), 7 runs (107 to 108 atoms): 428 to 2,264 s each on 32 vCPUs (AMD EPYC, Intel Xeon).", "single points of a free atom or molecule in VASP, in several spin states (r²SCAN) (1 atoms): 37 s on 16 vCPUs (AMD EPYC).", "a leg of a r²SCAN trajectory in VASP, 19 runs (108 atoms): 4,609 to 24,392 s each on 32 vCPUs (AMD EPYC, Intel Xeon).", "single points in VASP (r²SCAN, r²SCAN+rVV10, PBEsol, RPBE), 2 runs (107 to 108 atoms): 682 to 1,009 s each on 32 vCPUs (AMD EPYC).", "single points of a free atom or molecule in VASP, in several spin states (r²SCAN, r²SCAN+rVV10, PBEsol, RPBE) (1 atoms): 45 s on 16 vCPUs (AMD EPYC).", "r²SCAN single point in VASP, with Bader's charges by critic2 (108 atoms): 552 s on 32 vCPUs (AMD EPYC)."]}